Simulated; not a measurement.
{"formula": "TiO2", "space_group": "Pbca", "property": "surface energy and band edges", "of": {"face": "(0 1 0)", "termination": "O, with Ti at 0.93 Å beneath it as cut"}, "method": {"name": "r²SCAN on a slab, with HSE06 for the band edges that are marked so", "program": "dft", "known_error": "In our tests on ten faces, ionisation energies were on average 0.4 eV off in HSE06 and 0.8 in r²SCAN, and up to 1.1 and 1.7 too low (MgO), and seven faces' affinities 0.3 and 0.4 eV off on average, and up to 0.9 and 1.2; the surface energy is untested."}, "notes": ["The cut breaks 14.3 Ti–O (1.93 Å) bonds per nm², for the two new faces together.", "The slab is bare and stoichiometric. A learned potential (PET-OMat) chose its cut and starting positions, from which r²SCAN relaxed it, with its middle held. A reconstruction may have been missed.", "The remaining notes are on the crystal's structure and ground state.", "The gap in r²SCAN is typically 20 to 30% too narrow, by our tests."], "values": {"surface_energy_J_per_m2": 1.15, "ionisation_energy_eV": 7.98, "electron_affinity_eV": 5.24, "ionisation_energy_hse06_eV": 8.75, "electron_affinity_hse06_eV": 4.88, "gap_at_face_eV": 2.74, "tensile_surface_stress_averaged_over_directions_N_per_m": -2.8, "outer_atoms_move_out_from_slab_middle_A": {"O": -0.01}}, "measured": ["Measured on TiO2 (phase not stated): electron affinity 3.9 eV.", "Measured on TiO2 (phase not stated): electron affinity 4.1 eV (from conduction band minimum versus vacuum).", "Measured on TiO2 (anatase, I41/amd): ionisation energy 7.3 eV (valence band maximum relative to vacuum).", "Measured on TiO2 (brookite, Pbca): mean surface energy 1 J/m² (calorimetry)."], "structure": {"cell": {"a": 5.136, "b": 9.188, "c": 5.453}, "sites": [["Ti", "8c", 0.1382, 0.129, 0.0945], ["O", "8c", 0.0354, 0.7303, 0.11], ["O", "8c", 0.1829, 0.5102, 0.3509]], "relaxed_in": "r²SCAN", "starting_structure": "a measured one from the Crystallography Open Database", "slab": {"atoms": 72, "thickness_A": 27.6, "surface_cell": {"a": 5.14, "b": 5.45, "gamma": 90.0}}}, "ground_state": {"method": "r²SCAN", "program": "dft", "energy_above_hull_meV_per_atom": 0, "magnetic_order": "none"}, "notes_on_the_results": {"notes": ["Another cut of this face gives 1.2 J/m²."]}, "run_times": {"this_property": ["The learned potential PET-OMat, first guess at the structure, which DFT may not use (24 atoms): 9 s on 4 vCPUs (AMD EPYC).", "The learned potential PET-OMat, screening and relaxations of candidate slabs, 4 runs: from 86 s (at most 128 atoms, 1 face) to 5.1 min (at most 128 atoms, 13 faces) on 16 vCPUs (Intel Xeon), summing to 11 min.", "r²SCAN relaxation in a fixed cell, 8 runs (cell with vacuum): from 1.9 min (72 atoms, 12 k-points, 5 steps) to 29 min (120 atoms, 8 k-points, 9 steps) on 16 vCPUs, summing to 50 min.", "r²SCAN single point, 6 runs (cell with vacuum): from 26 s (48 atoms, 16 k-points) to 97 s (72 atoms, 8 k-points) on 16 vCPUs, summing to 5.4 min.", "r²SCAN single point, 9 runs: from 16 s (24 atoms, 48 k-points) to 1.9 min (48 atoms, 16 k-points, cell with vacuum) on 4 vCPUs (Intel Xeon), summing to 8.8 min.", "r²SCAN single point with band energies, 4 runs (cell with vacuum): from 1.8 min (72 atoms, 12 k-points, bands at 18 k-points) to 7.7 min (120 atoms, 8 k-points, bands at 18 k-points) on 16 vCPUs, summing to 17 min.", "r²SCAN single point with band energies, 2 runs (24 atoms, bands at 1 k-point): 15 s (32 k-points) and 16 s (54 k-points) on 4 vCPUs (Intel Xeon).", "HSE06 single point with band energies (24 atoms, 54 k-points, bands at 1 k-point): 1.7 min on 16 vCPUs (AMD EPYC).", "HSE06 single point, 4 runs (cell with vacuum): from 4.3 min (48 atoms, 9 k-points) to 23 min (72 atoms, 3 k-points) on 16 vCPUs (AMD EPYC), summing to 41 min.", "Together these used 34 vCPU-hours.", "These runs were for 4 cuts of its faces together."]}}